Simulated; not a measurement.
{"formula": "In2SnS4", "space_group": "Cmcm", "property": "effective masses", "method": {"name": "r²SCAN without spin–orbit coupling or phonons, as the bare bands' conductivity masses, averaged over each edge's carriers at 300 K", "program": "The DFT code and BoltzTraP2 26.3.1"}, "notes": ["A carrier's mass is the harmonic mean over directions.", "The distance to the next band is the least at one k-point, among the states within 0.1 eV of the edge.", "Coordinates of k are in the reciprocal axes of the conventional cell."], "caution": "Some of these results are doubtful; see the notes after them.", "structure": {"cell": {"a": 3.887, "b": 12.636, "c": 12.692}, "sites": [["In", "8f", 0, 0.3586, 0.0647], ["Sn", "4c", 0, 0.0958, 0.25], ["S", "4a", 0, 0, 0], ["S", "4c", 0, 0.447, 0.25], ["S", "8f", 0, 0.2706, 0.6166]], "relaxed_in": "r²SCAN", "starting_structure": "a calculated one from the Alexandria database"}, "values": {"electron_mass_mₑ": 0.31, "electron_masses_by_direction_mₑ": {"along c": 0.26, "along a": 0.33, "along b": 0.37}, "electron_density_of_states_mass_mₑ": 0.49, "effective_density_of_conduction_states_at_300_K_per_cm3": 8.5e+18, "conduction_bottom_at": "near k = (0.5, 0, 0)", "distance_to_the_next_conduction_band_eV": 1.09, "hole_mass_mₑ": 0.44, "hole_masses_by_direction_mₑ": {"along a": 0.21, "along b": 0.73, "along c": 1.3}, "hole_density_of_states_mass_mₑ": 0.91, "effective_density_of_valence_states_at_300_K_per_cm3": 2.2e+19, "valence_top_at": "near k = (0.23, 0, 0.03)", "distance_to_the_next_valence_band_eV": 0.16}, "ground_state": {"method": "r²SCAN", "program": "dft", "energy_above_hull_meV_per_atom": 50, "magnetic_order": "none"}, "notes_on_the_results": {"notes": ["The gap of these bands, 0.33 eV, is well under HSE06's with spin–orbit coupling, 0.66, so a light band's mass is probably too light.", "The remaining notes are on the crystal's structure and ground state.", "Another structure of this formula, one built by analogy with a form of PbIn₂S₄, in space group Pnma, lies 28 meV per atom below the crystal.", "In r²SCAN, a gap as narrow as this crystal's is often half the real one, or less."], "on_the_method": {"known_error": "These bands' gap is far from HSE06's, which our tests don't cover, and a light band's mass can then be off by a factor of two or more."}}, "run_times": {"this_property": ["r²SCAN single point with band energies, 6 runs (14 atoms, 80 k-points): from 9 s (bands at 50 k-points) to 21 s (bands at 320 k-points) on 16 vCPUs (AMD EPYC), summing to 97 s.", "r²SCAN single point with band energies (14 atoms, 80 k-points, bands at 1 k-point): 11 s on 4 vCPUs (AMD EPYC).", "BoltzTraP2, band interpolation and Boltzmann transport (14 atoms, 3 bands, 754 irreducible k-points): 15 s on 4 vCPUs (AMD EPYC).", "Together these used 28 vCPU-minutes."]}}